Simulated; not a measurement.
{"formula": "Ba5Hg", "space_group": "C2/m", "property": "relaxed structure and formation energy", "method": {"name": "r²SCAN", "program": "our DFT code", "known_error": "On alloys and other crystals with few anions or none in our tests, it missed measured formation enthalpies by 0.05 eV per atom and volumes by 1.5% on average. Its competing phases and elements may have used any of our builds. Put on one zero, their energies agreed within 0.13 meV per atom in nine of ten, but about one magnetic run in fifty ended in another state."}, "notes": ["A learned potential took the relaxation's first steps, and DFT finished it. No distortion of lower symmetry was looked for, except any that an order of spins or orbitals brings, so the crystal may be unstable against one.", "The values with spin–orbit coupling rest on a further run, with no atom moved and the spins started along c. All the others leave it out. In our tests on six compounds, our DFT code and VASP differed by 0.01 eV per atom on average in the coupling's effect on the formation energy.", "The hull is built from a list of measured and predicted phases of these elements, in the same method. Most of those were relaxed by a learned potential and then loosely by DFT, which in a few left the potential's cell as it was.", "The states at the Fermi level are averaged over about 0.1 eV.", "A label such as Ba1 counts that element's sites, in the structure's order.", "The formation energy is relative to bcc Ba and solid Hg.", "Our list of phases has no other structure of this formula, so none was compared."], "caution": "Some of these results are doubtful; see the notes after them.", "values": {"formation_energy_eV_per_atom": -0.204, "energy_above_hull_meV_per_atom": 14, "cohesive_energy_eV_per_atom": 1.98, "band_gap_eV": 0.0, "states_at_fermi_level_per_eV_per_atom": 0.96, "unenhanced_sommerfeld_coefficient_mJ_per_K2_per_mol_of_atoms": 2.25, "density_g_per_cm3": 4.41, "volume_Å3_per_atom": 55.71, "magnetic_order": "antiferromagnetic", "kind_of_order_is_decided_in_this_method": false, "net_moment_μB_per_formula_unit": 0.0, "formation_energy_with_spin_orbit_eV_per_atom": -0.22, "band_gap_with_spin_orbit_eV": 0.0, "states_at_fermi_level_with_spin_orbit_per_eV_per_atom": 0.96, "dimensions_of_bonding": 3, "is_polar": false, "nearest_neighbours_Å": {"Ba–Hg": 3.53, "Ba–Ba": 4.04}, "neighbours": {"Ba1": "12 Ba at 4.34 to 4.75 Å [cuboctahedron]", "Ba2": "2 Hg at 3.70 Å and 9 Ba at 4.04 to 4.75 Å", "Ba3": "2 Hg at 3.53 Å (76° apart) and 10 Ba at 4.04 to 4.73 Å", "Hg": "8 Ba (4 at 3.53 and 4 at 3.70 Å) [cube]"}, "lowest_mixture_of_other_formulas": [{"formula": "Ba2Hg", "space_group": "I4/mmm", "share_of_atoms": 0.5, "formation_energy_eV_per_atom": -0.435, "structure_is_from": "the Materials Project"}, {"formula": "Ba", "share_of_atoms": 0.5}], "energy_above_that_mixture_meV_per_atom": 14}, "structure": {"cell": {"a": 15.377, "b": 4.363, "c": 10.933, "beta": 114.3}, "sites": [["Ba", "2a", 0, 0, 0], ["Ba", "4i", 0.3381, 0, 0.2283], ["Ba", "4i", 0.3743, 0, 0.6239], ["Hg", "2c", 0, 0, 0.5]], "relaxed_in": "r²SCAN", "before_relaxation": {"source": "a calculated one, made by putting other elements into a structure from the Materials Project or the Crystallography Open Database and relaxing it with the learned potential PET-OMat", "space_group": "C2/m", "cell": {"a": 15.253, "b": 4.357, "c": 10.748, "beta": 113.01}, "sites": [["Ba", "2a", 0, 0, 0], ["Ba", "4i", 0.3353, 0, 0.2222], ["Ba", "4i", 0.3736, 0, 0.6268], ["Hg", "2c", 0, 0, 0.5]]}}, "notes_on_the_results": {"notes": ["The relaxed crystal is itself among the listed phases, one from Alexandria.", "The magnetic order is undecided, since the states that were compared may fill their orbitals differently. Only some starts reach its moments, and DFT often gives such a metal moments that the real one lacks, so this one's may not be real."]}, "run_times": {"relaxation_and_ground_state": ["Our DFT code, r²SCAN single point, 6 runs: from 8 s (6 atoms, 108 k-points, light settings) to 88 s (12 atoms, 60 k-points, spin-polarised, light settings) on 4 vCPUs (Intel Xeon 6975P-C), summing to 3.7 min.", "Our DFT code, r²SCAN single point, 3 runs (12 atoms, 60 k-points, spin-polarised, light settings): 21 to 25 s each on 16 vCPUs, summing to 68 s.", "Our DFT code, r²SCAN relaxation, 2 runs (6 atoms, 120 k-points): 19 s (5 steps) and 1.7 min (spin-polarised, 6 steps) on 4 vCPUs.", "Our DFT code, r²SCAN relaxation, 3 runs (spin-polarised): from 25 s (12 atoms, 144 k-points, 2 steps) to 75 s (6 atoms, 288 k-points, 5 steps) on 16 vCPUs (AMD EPYC), summing to 2.1 min.", "Our DFT code, r²SCAN relaxation (6 atoms, 288 k-points, 4 steps): 4 s on one H100 GPU.", "Our DFT code, r²SCAN single point, 2 runs (6 atoms, 108 k-points, spin-polarised, light settings): 4.1 to 7.1 min each on 4 vCPUs (Intel Xeon).", "Our DFT code, r²SCAN single point with band energies (12 atoms, 144 k-points, bands at 146 k-points, spin-polarised): 42 s on 16 vCPUs (AMD EPYC).", "Our DFT code, r²SCAN single point with density of states (12 atoms, 40 k-points, 320-point k-mesh for the density of states, spin-polarised): 4 s on one H100 GPU.", "Our DFT code, r²SCAN+SOC single point with density of states (12 atoms, 40 k-points, 320-point k-mesh for the density of states): 19 min on 16 vCPUs (AMD EPYC).", "Our DFT code, r²SCAN+SOC single point with density of states (12 atoms, 40 k-points, 320-point k-mesh for the density of states): 8.3 min on 16 vCPUs (Intel Xeon).", "Together these used 9.4 vCPU-hours and 7 s of an H100."]}}